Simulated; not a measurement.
{"formula": "SrCu3Mn4O12", "space_group": "Im-3", "property": "band gap", "method": {"name": "HSE06, without phonons or spin–orbit coupling", "program": "dft", "known_error": "In our tests on 44 magnetic insulators of 3d metals, HSE06 missed the measured gap, mostly an edge of absorption, by 0.7 eV on average, and was usually too wide."}, "notes": ["The least direct gap is taken within one spin.", "HSE06 can hold up moments and open a false gap in a compound that is really a metal, as many with one d electron or a mixed valence are.", "The remaining notes are on the crystal's structure and ground state.", "r²SCAN binds monovalent Cu in oxides too weakly against divalent Cu and the metal, by about 0.1 eV for each Cu atom in our test against measurement. So it makes Cu₂O unstable against CuO and Cu, though the real one is stable.", "r²SCAN+U can choose the wrong magnetic order, or give one to a crystal that really has none."], "caution": "The crystal's structure or ground state is in some doubt; see the notes after the results.", "structure": {"cell": {"a": 7.246}, "sites": [["Sr", "2a", 0, 0, 0], ["Cu", "6b", 0, 0.5, 0.5], ["Mn", "8c", 0.25, 0.25, 0.25], ["O", "24g", 0, 0.1841, 0.3053]], "relaxed_in": "r²SCAN+U (U = 1.7 eV on Mn)", "starting_structure": "a calculated one from the Alexandria database"}, "values": {"band_gap_eV": 1.21, "gap_type": "between opposite spins", "valence_top_at": "H", "conduction_bottom_at": "Γ", "least_direct_gap_eV": 1.98, "least_direct_gap_at": "Γ", "sizes_of_the_largest_moments_within_atomic_spheres_μB": {"Mn": 2.63, "Cu": 0.72}}, "ground_state": {"method": "r²SCAN+U", "program": "dft", "energy_above_hull_meV_per_atom": 16, "band_gap_eV": 0.0, "magnetic_order": "ferrimagnetic", "kind_of_order_is_decided_in_this_method": false}, "notes_on_the_results": {"notes": ["The valence top is in the minority spin, and the conduction bottom in the other.", "The structure was relaxed as a metal's, since r²SCAN+U leaves it no gap.", "The remaining notes are on the crystal's structure and ground state.", "The magnetic order is undecided, since the runs disagree on how the lowest states rank.", "Against the structure on which the magnetic orders were first compared, the lowest one's relaxation shifts atoms by up to 0.05 Å.", "The crystal comes out as a metal with its U, which suits insulators: a U favours moments, and an order of charges or orbitals that would open a gap can be missed."]}, "run_times": {"this_property": ["HSE06 single point with band energies, 2 runs (20 atoms, 5×5×5 k-mesh, spin-polarised): 97 s (bands at 5 k-points) and 1.7 min (bands at 2 k-points) on 16 vCPUs (AMD EPYC)."]}}